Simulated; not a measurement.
{"formula": "MnPSe3", "space_group": "R-3", "property": "the gap and the moments in a hybrid functional", "method": {"name": "a hybrid functional, starting from the crystal as relaxed in r²SCAN+rVV10", "program": "dft", "settings": {"hybrid": "PBE0"}, "run_in": "PBE0", "as_run": ["The DFT code calculated the crystal as relaxed in r²SCAN+rVV10, with no atom moved and in its magnetic order, in PBE0, which has 25% exact exchange at every range, with the rest of exchange and correlation from PBE."], "in_general": "Bands and any moments are made self-consistent in the hybrid from the ground state's magnetic order, with atoms held and without spin–orbit coupling. The less a crystal screens, the more exact exchange it needs. In our tests against 125 nonmagnetic solids' measured gaps, HSE06 was mostly nearer where PBE0 gave under 5 eV, which averaged 0.5 too wide. PBE0 was nearer above. Beyond 6.5 eV both fell short. The DFT code gives the levels and the moments, and our own scripts find the band edges among them."}, "notes": ["The DFT code calculated the crystal as relaxed in r²SCAN+rVV10, with no atom moved and in its magnetic order, in PBE0, which has 25% exact exchange at every range, with the rest of exchange and correlation from PBE."], "values": {"band_gap_by_PBE0_in_eV": 3.13}, "structure": {"cell": {"a": 6.354, "c": 20.072}, "sites": [["Mn", "6c", 0, 0, 0.1675], ["P", "6c", 0, 0, 0.4446], ["Se", "18f", -0.0009, 0.3351, 0.2512]], "relaxed_in": "r²SCAN+rVV10", "starting_structure": "a calculated one from the Materials Project"}, "notes_on_the_results": {"notes": ["Band gap (PBE0): 3.13 eV, indirect, from a point near k = (0.31, −0.16, 0.21) to a point near k = (0.33, 0.33, 0.1). The least direct gap is 3.14 eV, at a point near k = (0.65, −0.32, 0.59). r²SCAN+rVV10's own gap is 1.58 eV, and its least direct gap is 1.65 eV. Here k is in the reciprocal axes of the conventional cell.", "Moments in PBE0: Mn 4.48 (4.38 before) μB, with a net moment of 0.00 μB per formula unit."]}, "run_times": {"this_calculation": ["PBE0 single point with band energies (10 atoms, 36 k-points, bands at 5 k-points, spin-polarised): 61 s on 16 vCPUs (AMD EPYC)."]}}